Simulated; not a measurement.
{"formula": "Sc5SiTe5", "space_group": "C2/m", "property": "orbital make-up of the electronic states", "method": {"name": "r²SCAN+rVV10, with Löwdin's projections of the states", "program": "our DFT code", "known_error": "In our tests on 61 crystals, our DFT code and VASP agreed within 0.05 eV on a centre and 1 point on a share nine times in ten, but another choice of orbitals often changes a share by 10 to 60% of itself, and typically moves a centre by 0.1 eV, or by 0.3 for an early metal's d and 0.7 for a metal's p."}, "notes": ["Our DFT code projects the states on free atoms' orbitals, made orthogonal by Löwdin's method, and our own script averages over energy, so counts and shares are approximate.", "A shell's centre is the mean energy of the middle 80% of its filled states, over all its element's atoms, and its marks are the means around their 10% and 90% points. Its count includes its share of the bonds, so a formally empty shell has one too.", "Energies are from the Fermi level, and states are counted down to −17 eV. A shell may have gaps between its marks, so its centre is a mean and needn't be a level. Weight in a distant band can pull a mark far out, and the centre too.", "Densities of states are of both spins, and are converged to about 5%, except beside narrow peaks and in dips. Those at the Fermi level are averaged over about 0.1 eV, so beside a steep edge they take in its tail.", "The rest of the states lies in shells that aren't named, such as most elements' outer s, or in no orbital, as between the atoms. Most metals' empty p shells aren't projected on, so their neighbours' counts and shares take in part of that weight.", "The d shell of Sc is wide enough to take in part of the neighbours' states, so its weight in the filled states and at the Fermi level can be too high.", "These states are calculated without spin–orbit coupling, which would split Te 5p."], "structure": {"cell": {"a": 12.921, "b": 5.779, "c": 8.133, "beta": 108.69}, "sites": [["Sc", "2a", 0, 0, 0], ["Sc", "4i", 0.3447, 0, 0.1579], ["Sc", "4i", 0.3459, 0, 0.686], ["Si", "2b", 0, 0.5, 0], ["Te", "2d", 0, 0.5, 0.5], ["Te", "4i", 0.1648, 0, 0.8267], ["Te", "4i", 0.1723, 0, 0.3351]], "relaxed_in": "r²SCAN+rVV10", "starting_structure": "a calculated one from the Alexandria database"}, "values": {"filled_shells": {"Sc 3d": {"electrons_per_atom": 1.8, "centre_eV": -2.81, "lower_mark_eV": null, "upper_mark_eV": -0.8}, "Si 3p": {"electrons_per_atom": 3.5, "centre_eV": -2.08, "lower_mark_eV": -4.3, "upper_mark_eV": -1.3}, "Te 5s": {"electrons_per_atom": 1.7, "centre_eV": -11.9, "lower_mark_eV": -12.5, "upper_mark_eV": -10.8}, "Te 5p": {"electrons_per_atom": 4.6, "centre_eV": -3.51, "lower_mark_eV": -5.0, "upper_mark_eV": -1.8}}, "states_at_the_fermi_level_per_eV_per_atom": 0.27, "mean_states_per_eV_per_atom_in_ranges_from_the_fermi_level": {"−1.5 to 0 eV": 0.24, "−0.3 to 0 eV": 0.21, "0 to 0.3 eV": 0.38, "0 to 1.5 eV": 0.83}, "shares_at_the_fermi_level_percent": {"Sc 3d": 85, "Te 5p": 7, "Si 3p": 2, "the rest": 6}, "states_at_the_fermi_level_per_eV_per_atom_of_its_element": {"Sc 3d": 0.5, "Si 3p": 0.061, "Te 5s": 0.001, "Te 5p": 0.041}}, "ground_state": {"method": "r²SCAN+rVV10", "program": "our DFT code", "energy_above_hull_meV_per_atom": 33, "magnetic_order": "none"}, "notes_on_the_results": {"notes": ["Part of Sc 3d lies far down, among the s bands, which pull its lower mark down to −7.1 eV, so that isn't given as a value.", "Within 1.5 eV of the Fermi level the density of states, per eV and atom and averaged over about 0.1 eV, is highest (1.86) at the upper end of that range. Within 1.5 eV of the Fermi level it is lowest (0.047) at −0.65 eV."]}, "run_times": {"this_property": ["Our DFT code, r²SCAN+rVV10 single point with density of states (11 atoms, 245 k-points, 1,521-point k-mesh for the density of states): 57 s on 16 vCPUs (AMD EPYC)."]}}